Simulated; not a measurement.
{"formula": "NbCuGaAl", "space_group": "Pmmm", "property": "plasma frequency and Fermi velocity", "method": {"name": "r²SCAN", "program": "The DFT code and BoltzTraP2 26.3.1", "known_error": "In our tests on 28 metals, its plasma frequencies missed the measured ones by 13% in the median and were mostly too high, most of all in the magnets Fe and FeSn, at 1.7 and 2.6 times the measured."}, "notes": ["BoltzTraP2 interpolated the bands from 546 irreducible k-points. The sums over the Fermi surface are at 300 K, without spin–orbit coupling. The plasma frequency is Drude's, unscreened. All electrons are taken to have one mean free path λ, which isn't calculated. Correlations that make electrons heavier are left out."], "values": {"plasma_frequency_eV": 4.84, "rms_fermi_velocity_1e5_m_per_s": 7.8, "resistivity_times_mean_free_path_1e-16_ohm_m2": 18.0, "lowest_plasma_frequency_eV": 4.79, "highest_plasma_frequency_eV": 4.89, "resistivity_times_mean_free_path_along_best_axis_1e-16_ohm_m2": 17.3, "resistivity_times_mean_free_path_along_worst_axis_1e-16_ohm_m2": 18.6}, "structure": {"cell": {"a": 3.776, "b": 3.914, "c": 3.971}, "sites": [["Nb", "1a", 0, 0, 0], ["Cu", "1g", 0, 0.5, 0.5], ["Ga", "1f", 0.5, 0.5, 0], ["Al", "1d", 0.5, 0, 0.5]], "relaxed_in": "r²SCAN", "starting_structure": "a calculated one from the Alexandria database"}, "ground_state": {"method": "r²SCAN", "program": "dft", "energy_above_hull_meV_per_atom": 29, "magnetic_order": "none"}, "notes_on_the_results": {"notes": ["The plasma frequency is 4.89 eV along b, 4.85 along a and 4.79 along c, with a root mean square of 4.84. On their own k-mesh, these sums have 0.22 states per eV and atom at the Fermi level.", "The resistivity times λ is 17.3 × 10⁻¹⁶ Ω m² along b, 18.3 along a and 18.6 along c, with a harmonic mean of 18.0."]}, "run_times": {"this_property": ["r²SCAN single point with band energies, 3 runs (4 atoms, 686 k-points): from 9 s (bands at 219 k-points) to 12 s (bands at 320 k-points) on 4 vCPUs (AMD EPYC), summing to 33 s.", "BoltzTraP2, band interpolation and Boltzmann transport, 2 runs (4 atoms, 2 bands): 6 s (546 irreducible k-points) and 7 s (219 irreducible k-points) on 4 vCPUs (AMD EPYC).", "Together these used 3.1 vCPU-minutes."]}}